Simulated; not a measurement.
{"formula": "Na5Ho4Si4O16F", "space_group": "I-4", "property": "band gap under pressure", "method": {"name": "r²SCAN, from cells of slightly less and more volume with the shape and atoms relaxed, at 0 K", "program": "our DFT code", "known_error": "In our tests of r²SCAN on nine mostly stiff crystals without moments, the gap's dE/d ln V was on average 1.0 eV from the measured one and its dE/dP 7 meV per GPa, though a soft crystal's error per GPa can be many times that; none of those tests used our PAW files with 4f in the core."}, "notes": ["With 4f held in the core, the band edges are those of the other electrons, and the real crystal may have a 4f level between them.", "The remaining notes are on the crystal's structure and ground state.", "Ho is calculated as trivalent, with its 4f electrons held in the core, so their moment and levels are left out. Its PAW file is pslibrary's, regenerated with an added f projector that was set by agreement with VASP.", "The gap in r²SCAN is usually too narrow, but the 4f levels that are left out, above all Pr's and Tb's, can really lie inside a wide gap, and make the real one narrower still."], "structure": {"cell": {"a": 11.491, "c": 5.382}, "sites": [["Na", "2a", 0, 0, 0], ["Na", "8g", 0.0892, 0.3947, 0.4903], ["Ho", "8g", 0.1153, 0.8182, 0.4757], ["Si", "8g", 0.1041, 0.2469, 0.9886], ["O", "8g", 0.0333, 0.2063, 0.7412], ["O", "8g", 0.0489, 0.1852, 0.2331], ["O", "8g", 0.1102, 0.3878, 0.0169], ["O", "8g", 0.2036, 0.7629, 0.0693], ["F", "2b", 0, 0, 0.5]], "relaxed_in": "r²SCAN", "starting_structure": "a calculated one from the Materials Project"}, "values": {"gap_slope_with_pressure_meV_per_GPa": 59.5, "gap_slope_with_log_volume_eV": -7.23, "least_direct_gap_slope_with_log_volume_eV": -7.54, "hydrostatic_bulk_modulus_GPa": 121}, "ground_state": {"method": "r²SCAN", "program": "our DFT code", "energy_above_hull_meV_per_atom": 0, "band_gap_eV": 5.7, "magnetic_order_without_4f_moments": "none"}, "notes_on_the_results": {"notes": ["With 2% less and more volume (steps of 0.02 in ln V), and the shape and atoms relaxed, the pressure changes by +2.54 and −2.32 GPa, which is a bulk modulus of 121 GPa. Each 1% of volume changes a by 0.36% and c by 0.29%.", "The r²SCAN gap changes by +146 meV when squeezed and by −143 meV when stretched, so dE/d ln V is −7.23 eV and dE/dP is 59.5 meV per GPa.", "The least direct gap changes by +152 meV when squeezed and by −149 meV when stretched, so its dE/d ln V is −7.54 eV and its dE/dP is 62.1 meV per GPa."]}, "run_times": {"this_property": ["Our DFT code, r²SCAN relaxation in a fixed cell, 5 runs (30 atoms, 160 k-points): from 27 s to 48 s (both of those: 5 steps) on 16 vCPUs (AMD EPYC), summing to 3.0 min.", "Our DFT code, r²SCAN single point with band energies, 3 runs (30 atoms, 24 k-points): from 11 s (bands at 18 k-points) to 17 s (bands at 40 k-points) on 16 vCPUs (AMD EPYC), summing to 42 s.", "Together these used 59 vCPU-minutes."]}}